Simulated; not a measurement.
{"formula": "SrCaMg2Sn2", "space_group": "P3m1", "property": "optical response and colour of a metal", "method": {"name": "r²SCAN", "program": "dft", "known_error": "In our tests on 21 metals, its reflectance near 633 nm missed the measured one by 4 percentage points in the median, but by 19 to 28 in copper, TiN and AuAl₂, and in an earlier test by 38 in VN."}, "notes": ["The spectrum is that of independent particles, without local fields or spin–orbit coupling. The free electrons' damping isn't calculated, but taken as 0.1 eV. The transitions between bands are smeared by 0.1 eV, and their lifetimes, which would smooth peaks and dips, are left out.", "A reflectance is a flat surface's at normal incidence, and the colour is that of its mirror reflection in daylight. They and ε are means over polarisations. The film is free-standing and has that mean ε, and the sunlight is AM1.5G. The sphere is far smaller than the wavelength, and a value for a range is a mean over photon energy."], "caution": "Some of these results are doubtful; see the notes after them.", "structure": {"cell": {"a": 4.947, "c": 8.018}, "sites": [["Sr", "1a", 0, 0, 0], ["Ca", "1a", 0, 0, 0.4978], ["Mg", "1b", "1/3", "2/3", 0.3001], ["Mg", "1c", "2/3", "1/3", 0.7656], ["Sn", "1b", "1/3", "2/3", 0.7003], ["Sn", "1c", "2/3", "1/3", 0.2206]], "relaxed_in": "r²SCAN", "starting_structure": "a calculated one from the Open Quantum Materials Database"}, "values": {"unscreened_plasma_energy_of_free_electrons_eV": null, "polarisation_of_plasmon_and_onset": "none, as they are those of the mean ε", "lowest_plasmon_eV": null, "interband_onset_eV": null, "reflectance_percent": {"450 nm": 55, "550 nm": 58, "633 nm": 60, "650 nm": 59}, "permittivity_at_633_nm": {"ε1": 15, "ε2": 40}, "interband_ε2": {"0.5 eV": 0.68, "0.75 eV": 0.41, "1 eV": 0.78, "1.25 eV": 6.4, "1.5 eV": 11, "2 eV": 39, "3 eV": 15, "5 eV": 4.9}, "colour_CIELAB": {"L*": 81, "a*": 0, "b*": 3, "C*": 3}, "sunlight_absorbed_by_an_opaque_piece_percent": 49, "daylight_through_a_10_nm_film_percent": 15, "width_of_hyperbolic_range_eV": 0.0, "absorption_of_a_small_sphere_in_water_um2_per_um3": {"400 to 700 nm": 12, "700 to 1350 nm": 1.1}, "mean_interband_ε2_from_800_to_2500_nm": 3.6}, "ground_state": {"method": "r²SCAN", "program": "dft", "energy_above_hull_meV_per_atom": 50, "magnetic_order": "none"}, "notes_on_the_results": {"notes": ["In this method it is a semimetal, whose few free carriers depend on how the Fermi level is smeared. Their plasma energy comes out about 1.2 eV (1.2 across c and 1.1 along c), which is too rough to count as a value, and the plasmon gets none either.", "Up to 8 eV, the mean ε₂ of the transitions between bands has a local peak of 40 at 2.0 eV. It is already over 1 at 0.3 eV, the lowest energy that is looked at, so no onset is given. But it falls under 1 higher up. Counting only energies below 5 eV, it stays there longest from 0.42 eV, and that stretch ends at 1.02 eV.", "At 633 nm, by axis, ε is 17 + 31i across c and 11 + 58i along c. Depending on the polarisation, it reflects 56% across c and 67% along c, a contrast of 11 points.", "The absorption of a small sphere of it in water has no strong, clear peak between 0.5 and 5 eV, but rises to 106 μm² per μm³ by 5 eV. The sphere's plasmon needs ε₁ near −3.5 and a small ε₂.", "From 2.60 eV to 3.13 eV, ε₁ is negative for one polarisation and positive for another, and that is the widest of several such stretches. But to count as hyperbolic it has to be larger in size than ε₂ in both, and no such range is 0.05 eV wide. Within that stretch it comes nearest at 2.84 eV, where ε is 1.1 + 18i across c and −8.2 + 12i along c."]}, "run_times": {"this_property": ["r²SCAN single point with independent-particle optics (6 atoms, 450 k-points, 57 empty bands): 11 min on 4 vCPUs (AMD EPYC)."]}}